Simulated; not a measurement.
{"formula": "CaZnGa2", "space_group": "Cmcm", "property": "relaxed structure and formation energy", "method": {"name": "r²SCAN", "program": "dft", "known_error": "On alloys and other crystals with few anions or none in our tests, it missed measured formation enthalpies by 0.05 eV per atom and volumes by 1.5% on average. Its competing phases and elements may have used any of our builds. Put on one zero, their energies agreed within 0.13 meV per atom in nine of ten, but about one magnetic run in fifty ended in another state."}, "notes": ["A learned potential took the relaxation's first steps, and DFT finished it. No distortion of lower symmetry was looked for, except any that an order of spins or orbitals brings, so the crystal may be unstable against one.", "The hull is built from a list of measured and predicted phases of these elements, in the same method. Most of those were relaxed by a learned potential and then loosely by DFT, which in a few left the potential's cell as it was.", "The states at the Fermi level are averaged over about 0.1 eV.", "The formation energy is relative to fcc Ca, hcp Zn and α-Ga.", "Our list of phases has no other structure of this formula, so none was compared."], "values": {"formation_energy_eV_per_atom": -0.407, "energy_above_hull_meV_per_atom": 74, "cohesive_energy_eV_per_atom": 2.72, "band_gap_eV": 0.0, "states_at_fermi_level_per_eV_per_atom": 0.32, "unenhanced_sommerfeld_coefficient_mJ_per_K2_per_mol_of_atoms": 0.76, "density_g_per_cm3": 5.28, "volume_Å3_per_atom": 19.24, "magnetic_order": "none", "dimensions_of_bonding": 3, "is_polar": false, "nearest_neighbours_Å": {"Ga–Ga": 2.6, "Zn–Ga": 2.7, "Ca–Ga": 3.03}, "neighbours": {"Ca": "10 Ga (4 at 3.03, 2 at 3.28 and 4 at 3.39 Å) and 5 Zn (1 at 3.07, 2 at 3.08 and 2 at 3.55 Å)", "Zn": "6 Ga (2 at 2.70 and 4 at 2.71 Å) and 5 Ca (1 at 3.07, 2 at 3.08 and 2 at 3.55 Å)", "Ga": "2 Ga at 2.60 and 2.68 Å, 3 Zn (1 at 2.70 and 2 at 2.71 Å) and 5 Ca (2 at 3.03, 1 at 3.28 and 2 at 3.39 Å)"}, "shortest_distances_of_other_pairs_Å": {"Ca–Ca": 3.8}, "lowest_mixture_of_other_formulas": [{"formula": "CaZn2Ga2", "space_group": "I4/mmm", "share_of_atoms": 0.625, "formation_energy_eV_per_atom": -0.409, "structure_is_from": "Alexandria"}, {"formula": "CaGa2", "space_group": "P6_3/mmc", "share_of_atoms": 0.375, "formation_energy_eV_per_atom": -0.601, "structure_is_from": "the Materials Project"}], "energy_above_that_mixture_meV_per_atom": 74}, "structure": {"cell": {"a": 4.433, "b": 10.433, "c": 6.657}, "sites": [["Ca", "4c", 0, 0.0883, 0.25], ["Zn", "4c", 0, 0.7939, 0.25], ["Ga", "8f", 0, 0.3765, 0.055]], "relaxed_in": "r²SCAN", "before_relaxation": {"source": "a calculated one from the Alexandria database", "space_group": "Cmcm", "cell": {"a": 4.475, "b": 10.582, "c": 6.744}, "sites": [["Ca", "4c", 0, 0.087, 0.25], ["Zn", "4c", 0, 0.7934, 0.25], ["Ga", "8f", 0, 0.3761, 0.0541]]}}, "notes_on_the_results": {"notes": ["No lower state came from starting with parallel or opposed spins."]}, "run_times": {"relaxation_and_ground_state": ["The learned potential PET-MAD, first guess at the structure, which DFT may not use (8 atoms): 13 s on 4 vCPUs (AMD EPYC).", "r²SCAN single point, 7 runs (8 atoms): from 9 s (240 k-points, light settings) to 21 s (240 k-points, spin-polarised, light settings) on 4 vCPUs (AMD EPYC), summing to 90 s.", "r²SCAN single point, 4 runs (16 atoms, spin-polarised, light settings): from 11 s (120 k-points) to 15 s (160 k-points) on 16 vCPUs (AMD EPYC), summing to 53 s.", "r²SCAN relaxation, 2 runs (8 atoms, 4 steps): 8 s (240 k-points) and 16 s (600 k-points) on 16 vCPUs (AMD EPYC).", "r²SCAN single point with band energies (8 atoms, 300 k-points, bands at 262 k-points): 8 s on 16 vCPUs (AMD EPYC).", "Together these used 30 vCPU-minutes."]}}